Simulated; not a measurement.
{"formula": "TaCo2", "space_group": "P6_3/mmc", "property": "electric field gradients and quadrupole couplings", "method": {"name": "r²SCAN", "program": "dft", "known_error": "In our tests on 74 crystals, none a known magnet or with a U, 83 quadrupole couplings lay typically 10% from the measured ones, but small ones can be far off, and in four salts with nearly degenerate d orbitals Fe's Mössbauer splittings were mostly 1.6 to 3 times too large."}, "notes": ["The gradients are for atoms at rest. Vzz is the tensor's principal value of largest size. A coupling is the size of eQVzz/h, for the isotope's tabulated quadrupole moment Q (Stone, IAEA, INDC(NDS)-0833, 2021). A site's number counts its element's sites in the structure's order.", "Spin–orbit coupling is left out, which can move the gradients at and beside Ta. In our tests it moved some heavy elements' by next to nothing, and Bi's in Bi₂Se₃ by over half.", "The gradients are those of the magnetic state, whose order, uneven filling of the orbitals or slight distortion can give a site a gradient or an asymmetry that the structure's symmetry forbids. Where it makes a site's atoms differ, the largest is given. An NQR line leaves out the hyperfine field of that order, which would split it.", "The remaining notes are on the crystal's structure and ground state.", "r²SCAN puts the magnetic metals Cr, Fe and Co too low in energy beside many of their compounds, so one that has been made can seem unstable, most of all where that element is among its competing phases.", "r²SCAN can give a metal moments that are too large, or that the real one lacks, and can choose the wrong order."], "caution": "Some of these results are doubtful; see the notes after them.", "values": {"sites": {"Ta": {"Vzz_1e21_V_per_m2": -2.61, "asymmetry": 0.0, "isotope": "181Ta", "quadrupole_coupling_size_MHz": 200, "highest_NQR_line_MHz": 42.9}, "Co1": {"Vzz_1e21_V_per_m2": -2.7, "asymmetry": 0.0, "Vzz_axis": "along c", "isotope": "59Co", "quadrupole_coupling_size_MHz": 27.4, "highest_NQR_line_MHz": 5.87}, "Co2": {"Vzz_1e21_V_per_m2": -3.23, "asymmetry": 0.32, "Vzz_axis": "at right angles to c", "isotope": "59Co", "quadrupole_coupling_size_MHz": 32.8, "highest_NQR_line_MHz": 6.96}}}, "structure": {"cell": {"a": 4.784, "c": 7.765}, "sites": [["Ta", "4f", "1/3", "2/3", 0.0585], ["Co", "2a", 0, 0, 0], ["Co", "6h", 0.8298, 0.6596, 0.25]], "relaxed_in": "r²SCAN", "starting_structure": "a calculated one from the Materials Project"}, "ground_state": {"method": "r²SCAN", "program": "dft", "energy_above_hull_meV_per_atom": 38, "magnetic_order": "ferromagnetic", "kind_of_order_is_decided_in_this_method": false}, "notes_on_the_results": {"notes": ["By Löwdin's projections, Co1's d orbitals hold 7.74 electrons, and dxy + dx²−y² − (dxz + dyz)/2 − dz² is −0.01, with z along the axis of Vzz; Co2's d orbitals hold 7.74 electrons, and dxy + dx²−y² − (dxz + dyz)/2 − dz² is −0.03, with z along the axis of Vzz. These counts move charge from anions to cations, so they compare only between sites with like neighbours, and to about 0.03 electron. A positive imbalance makes Vzz more positive, but uneven p orbitals, which aren't counted, often outweigh it.", "At Ta, a coarser mesh of k-points may change the gradient by up to a quarter, or by 0.04 × 10²¹ V/m² where it is small.", "The remaining notes are on the crystal's structure and ground state.", "Another structure of this formula, one built by analogy in space group I4/mmm, lies 16 meV per atom below the crystal.", "The magnetic order is undecided, since the lowest states are too close to rank with confidence."]}, "run_times": {"this_property": ["r²SCAN single point with electric field gradients, 2 runs (12 atoms, spin-polarised): 26 s (847 k-points) and 45 s (1,352 k-points) on 16 vCPUs (AMD EPYC).", "r²SCAN single point (12 atoms, 847 k-points, spin-polarised): 29 s on 16 vCPUs (AMD EPYC).", "Together these used 27 vCPU-minutes."]}}